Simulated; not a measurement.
{"material": "amorphous Ta₀.₇Pr₀.₃O₂.₂ on GaN", "family": "amorphous insulators on GaN and silicon carbide", "design": {"channel": "GaN", "host": "Ta", "guest": "Pr", "share": 0.3, "nitrogen": 0}, "what": "one periodic stack of amorphous Ta₀.₇Pr₀.₃O₂.₂ and GaN(0001), with two interfaces", "formula": "Ga120Pr9Ta21H18N120O75", "method": "Quenched from the melt with the learned potential PET-MAD, and partly relaxed in r²SCAN (our DFT code) with the channel's inner planes held. The barriers use this stack's line-up, HSE06 edges for the channel, and dielectric-dependent PBE0 edges for the vibrating glass. The channel is two mirrored halves, whose backs are capped with hydrogen and face each other across a gap.", "check_against_measurements": {"summary": "Barriers for holes were compared with 18 photoemission values from three groups, mostly of simple oxides on GaN. A change of insulator within one group's values was 0.63 eV off, against 1.03 eV for predicting no change, but among the metal oxides alone it was hardly better than predicting no change. Barriers for electrons failed the same check (1.6 eV off, no better than no change), and oxynitrides, the interface's own dipole and the other properties are unchecked.", "properties": {"barrier for holes": {"bar": "missed, with an error in a change of 0.63 eV, where 0.5 was allowed and predicting no change gives 1.03", "least_change_taken_as_resolved": "0.65 eV"}}, "failed": {"barrier for electrons": "an error in a change of 1.63 eV, against a bar of 0.50 and 1.60 for predicting no change"}}, "known_limit": "Against 12 measured cases on GaN and SiC, ten of this method's conduction edges were within about 0.8 eV, as often high as low. MgO's was about 3 eV too low, and that of an oxide of Al and Ti 1.5 eV too high. So a change in the barrier for electrons between insulators was no better than predicting none. Where our DFT code holds a lanthanide's 4f shell in the core, it uses pslibrary's PAW files with an added f projector. That projector was set by agreement with VASP, so a repeat in VASP isn't wholly independent.", "caveats": ["The learned potential treated Pr as La. DFT has Pr with its 4f shell in the core, so the edges leave out any 4f levels.", "By our own rule, a cell is partly crystallised if its cations' strongest Bragg peak is over half a perfect crystal's. Glassy ones have 0.15 to 0.4 of it, and some lie between.", "The hybrid's gaps of these glasses can miss those of real films by about 2 eV either way. Silica's is 9.9 eV against a measured 8.9 (Afanas'ev and Stesmans, 2000), and MgO's barriers on GaN are 2.3 eV for holes and 0.1 for electrons, against a measured 1.2 and 2.8 (Supardan and colleagues, 2019)."], "against_photoemission": "This very pair wasn't compared. In the check's Ta₂O₅ on GaN, the insulator's conduction edge over the channel's valence edge is 0.78 eV above one group's measured value, and the barrier for holes is 0.44 eV above one group's measured value. This design may miss by another amount.", "quench_ps": 13.8, "partly_crystallised": false, "strongest_bragg_peak_of_the_cations": 0.45, "barriers_ev": {"electrons": 1.649, "holes": 0.845}, "r2scan_gap_at_one_k_point_ev": 2.381, "largest_force_left_ev_angstrom": 0.334, "structure_from_learned_potential": {"lattice_angstrom": [[9.567, 5.524, 0.0], [-9.567, 5.524, 0.0], [0.0, 0.0, 45.063]], "sites_fractional": [["Ga", 0.9952, 0.501, 0.622], ["Ga", 0.1679, 0.8345, 0.6206], ["Ga", 0.9934, 0.996, 0.6244], ["Ga", 0.16, 0.3335, 0.6238], ["Ga", 0.3243, 0.6612, 0.6205], ["Ga", 0.3271, 0.1654, 0.625], ["Ga", 0.4943, 0.4961, 0.6261], ["Ga", 0.661, 0.8317, 0.615], ["Ga", 0.4945, 0.0026, 0.6201], ["Ga", 0.6623, 0.3335, 0.6233], ["Ga", 0.824, 0.6612, 0.6216], ["Ga", 0.8262, 0.1608, 0.6249], ["N", 0.1607, 0.6654, 0.6063], ["N", 0.3292, 0.0038, 0.6068], ["N", 0.1574, 0.1643, 0.6097], ["N", 0.3307, 0.4963, 0.609], ["N", 0.4939, 0.8318, 0.6079], ["N", 0.4954, 0.3325, 0.6094], ["N", 0.6578, 0.6632, 0.6082], ["N", 0.8293, 0.9984, 0.6081], ["N", 0.6658, 0.1681, 0.609], ["N", 0.8276, 0.4974, 0.6078], ["N", 0.9946, 0.8303, 0.6095], ["N", 0.9909, 0.3289, 0.6095], ["Ga", 0.1653, 0.6663, 0.564], ["Ga", 0.3324, 0.0014, 0.5644], ["Ga", 0.166, 0.1666, 0.566], ["Ga", 0.3335, 0.4986, 0.5655], ["Ga", 0.4977, 0.8331, 0.5638], ["Ga", 0.4991, 0.3329, 0.566], ["Ga", 0.665, 0.664, 0.5643], ["Ga", 0.8352, 0.002, 0.5644], ["Ga", 0.6678, 0.168, 0.5653], ["Ga", 0.8327, 0.499, 0.5648], ["Ga", 0.9995, 0.8334, 0.5655], ["Ga", 0.9991, 0.3326, 0.5657], ["N", 0.0, 0.5, 0.5508], ["N", 0.1667, 0.8333, 0.5508], ["N", 0.0, 0.0, 0.5508], ["N", 0.1667, 0.3333, 0.5508], ["N", 0.3333, 0.6667, 0.5508], ["N", 0.3333, 0.1667, 0.5508], ["N", 0.5, 0.5, 0.5508], ["N", 0.6667, 0.8333, 0.5508], ["N", 0.5, 0.0, 0.5508], ["N", 0.6667, 0.3333, 0.5508], ["N", 0.8333, 0.6667, 0.5508], ["N", 0.8333, 0.1667, 0.5508], ["Ga", 0.0, 0.5, 0.5074], ["Ga", 0.1667, 0.8333, 0.5074], ["Ga", 0.0, 0.0, 0.5074], ["Ga", 0.1667, 0.3333, 0.5074], ["Ga", 0.3333, 0.6667, 0.5074], ["Ga", 0.3333, 0.1667, 0.5074], ["Ga", 0.5, 0.5, 0.5074], ["Ga", 0.6667, 0.8333, 0.5074], ["Ga", 0.5, 0.0, 0.5074], ["Ga", 0.6667, 0.3333, 0.5074], ["Ga", 0.8333, 0.6667, 0.5074], ["Ga", 0.8333, 0.1667, 0.5074], ["N", 0.1667, 0.6667, 0.4932], ["N", 0.3333, 1.0, 0.4932], ["N", 0.1667, 0.1667, 0.4932], ["N", 0.3333, 0.5, 0.4932], ["N", 0.5, 0.8333, 0.4932], ["N", 0.5, 0.3333, 0.4932], ["N", 0.6667, 0.6667, 0.4932], ["N", 0.8333, 1.0, 0.4932], ["N", 0.6667, 0.1667, 0.4932], ["N", 0.8333, 0.5, 0.4932], ["N", 0.0, 0.8333, 0.4932], ["N", 1.0, 0.3333, 0.4932], ["Ga", 0.1667, 0.6667, 0.4497], ["Ga", 0.3333, 1.0, 0.4497], ["Ga", 0.1667, 0.1667, 0.4497], ["Ga", 0.3333, 0.5, 0.4497], ["Ga", 0.5, 0.8333, 0.4497], ["Ga", 0.5, 0.3333, 0.4497], ["Ga", 0.6667, 0.6667, 0.4497], ["Ga", 0.8333, 1.0, 0.4497], ["Ga", 0.6667, 0.1667, 0.4497], ["Ga", 0.8333, 0.5, 0.4497], ["Ga", 0.0, 0.8333, 0.4497], ["Ga", 1.0, 0.3333, 0.4497], ["N", 0.0, 0.5, 0.4355], ["N", 0.1667, 0.8333, 0.4355], ["N", 0.0, 0.0, 0.4355], ["N", 0.1667, 0.3333, 0.4355], ["N", 0.3333, 0.6667, 0.4355], ["N", 0.3333, 0.1667, 0.4355], ["N", 0.5, 0.5, 0.4355], ["N", 0.6667, 0.8333, 0.4355], ["N", 0.5, 0.0, 0.4355], ["N", 0.6667, 0.3333, 0.4355], ["N", 0.8333, 0.6667, 0.4355], ["N", 0.8333, 0.1667, 0.4355], ["Ga", 0.0, 0.5, 0.3921], ["Ga", 0.1667, 0.8333, 0.3921], ["Ga", 0.0, 0.0, 0.3921], ["Ga", 0.1667, 0.3333, 0.3921], ["Ga", 0.3333, 0.6667, 0.3921], ["Ga", 0.3333, 0.1667, 0.3921], ["Ga", 0.5, 0.5, 0.3921], ["Ga", 0.6667, 0.8333, 0.3921], ["Ga", 0.5, 0.0, 0.3921], ["Ga", 0.6667, 0.3333, 0.3921], ["Ga", 0.8333, 0.6667, 0.3921], ["Ga", 0.8333, 0.1667, 0.3921], ["N", 0.1667, 0.6667, 0.3779], ["N", 0.3333, 1.0, 0.3779], ["N", 0.1667, 0.1667, 0.3779], ["N", 0.3333, 0.5, 0.3779], ["N", 0.5, 0.8333, 0.3779], ["N", 0.5, 0.3333, 0.3779], ["N", 0.6667, 0.6667, 0.3779], ["N", 0.8333, 1.0, 0.3779], ["N", 0.6667, 0.1667, 0.3779], ["N", 0.8333, 0.5, 0.3779], ["N", 0.0, 0.8333, 0.3779], ["N", 1.0, 0.3333, 0.3779], ["H", 0.3333, 1.0, 0.3553], ["H", 0.1667, 0.1667, 0.3553], ["H", 0.3333, 0.5, 0.3553], ["H", 0.5, 0.8333, 0.3553], ["H", 0.6667, 0.6667, 0.3553], ["H", 0.6667, 0.1667, 0.3553], ["H", 0.8333, 0.5, 0.3553], ["H", 0.0, 0.8333, 0.3553], ["H", 1.0, 0.3333, 0.3553], ["Ga", 0.0008, 0.5006, 0.0018], ["Ga", 0.1699, 0.8322, 0.0006], ["Ga", 0.003, 1.0, 0.0005], ["Ga", 0.1776, 0.3441, 0.0024], ["Ga", 0.3398, 0.6752, 0.9987], ["Ga", 0.3325, 0.1648, 0.9985], ["Ga", 0.5029, 0.5028, 0.9982], ["Ga", 0.6706, 0.8352, 0.0026], ["Ga", 0.51, 0.0047, 0.9991], ["Ga", 0.6724, 0.3362, 0.9997], ["Ga", 0.8352, 0.6678, 0.9992], ["Ga", 0.8397, 0.1698, 0.0019], ["N", 0.1697, 0.665, 0.0143], ["N", 0.3387, 0.0014, 0.0129], ["N", 0.1701, 0.1709, 0.0135], ["N", 0.3431, 0.5105, 0.0147], ["N", 0.5036, 0.8378, 0.0147], ["N", 0.501, 0.3333, 0.0121], ["N", 0.6694, 0.6662, 0.0138], ["N", 0.8391, 0.0026, 0.0149], ["N", 0.6727, 0.171, 0.0144], ["N", 0.8358, 0.5028, 0.0146], ["N", 0.0025, 0.8321, 0.014], ["N", 0.0067, 0.3378, 0.0155], ["Ga", 0.1676, 0.6662, 0.0577], ["Ga", 0.3345, 0.0005, 0.057], ["Ga", 0.1674, 0.1671, 0.0575], ["Ga", 0.3356, 0.5025, 0.0577], ["Ga", 0.4997, 0.8338, 0.0578], ["Ga", 0.5, 0.3335, 0.0566], ["Ga", 0.6668, 0.6657, 0.0574], ["Ga", 0.8345, 0.0005, 0.0581], ["Ga", 0.6671, 0.1672, 0.0577], ["Ga", 0.8335, 0.5004, 0.0578], ["Ga", 1.0, 0.8324, 0.0575], ["Ga", 0.001, 0.3342, 0.0584], ["N", 0.0, 0.5, 0.0718], ["N", 0.1667, 0.8333, 0.0718], ["N", 0.0, 0.0, 0.0718], ["N", 0.1667, 0.3333, 0.0718], ["N", 0.3333, 0.6667, 0.0718], ["N", 0.3333, 0.1667, 0.0718], ["N", 0.5, 0.5, 0.0718], ["N", 0.6667, 0.8333, 0.0718], ["N", 0.5, 0.0, 0.0718], ["N", 0.6667, 0.3333, 0.0718], ["N", 0.8333, 0.6667, 0.0718], ["N", 0.8333, 0.1667, 0.0718], ["Ga", 0.0, 0.5, 0.1153], ["Ga", 0.1667, 0.8333, 0.1153], ["Ga", 0.0, 0.0, 0.1153], ["Ga", 0.1667, 0.3333, 0.1153], ["Ga", 0.3333, 0.6667, 0.1153], ["Ga", 0.3333, 0.1667, 0.1153], ["Ga", 0.5, 0.5, 0.1153], ["Ga", 0.6667, 0.8333, 0.1153], ["Ga", 0.5, 0.0, 0.1153], ["Ga", 0.6667, 0.3333, 0.1153], ["Ga", 0.8333, 0.6667, 0.1153], ["Ga", 0.8333, 0.1667, 0.1153], ["N", 0.1667, 0.6667, 0.1295], ["N", 0.3333, 1.0, 0.1295], ["N", 0.1667, 0.1667, 0.1295], ["N", 0.3333, 0.5, 0.1295], ["N", 0.5, 0.8333, 0.1295], ["N", 0.5, 0.3333, 0.1295], ["N", 0.6667, 0.6667, 0.1295], ["N", 0.8333, 1.0, 0.1295], ["N", 0.6667, 0.1667, 0.1295], ["N", 0.8333, 0.5, 0.1295], ["N", 0.0, 0.8333, 0.1295], ["N", 1.0, 0.3333, 0.1295], ["Ga", 0.1667, 0.6667, 0.1729], ["Ga", 0.3333, 1.0, 0.1729], ["Ga", 0.1667, 0.1667, 0.1729], ["Ga", 0.3333, 0.5, 0.1729], ["Ga", 0.5, 0.8333, 0.1729], ["Ga", 0.5, 0.3333, 0.1729], ["Ga", 0.6667, 0.6667, 0.1729], ["Ga", 0.8333, 1.0, 0.1729], ["Ga", 0.6667, 0.1667, 0.1729], ["Ga", 0.8333, 0.5, 0.1729], ["Ga", 0.0, 0.8333, 0.1729], ["Ga", 1.0, 0.3333, 0.1729], ["N", 0.0, 0.5, 0.1871], ["N", 0.1667, 0.8333, 0.1871], ["N", 0.0, 0.0, 0.1871], ["N", 0.1667, 0.3333, 0.1871], ["N", 0.3333, 0.6667, 0.1871], ["N", 0.3333, 0.1667, 0.1871], ["N", 0.5, 0.5, 0.1871], ["N", 0.6667, 0.8333, 0.1871], ["N", 0.5, 0.0, 0.1871], ["N", 0.6667, 0.3333, 0.1871], ["N", 0.8333, 0.6667, 0.1871], ["N", 0.8333, 0.1667, 0.1871], ["Ga", 0.0, 0.5, 0.2305], ["Ga", 0.1667, 0.8333, 0.2305], ["Ga", 0.0, 0.0, 0.2305], ["Ga", 0.1667, 0.3333, 0.2305], ["Ga", 0.3333, 0.6667, 0.2305], ["Ga", 0.3333, 0.1667, 0.2305], ["Ga", 0.5, 0.5, 0.2305], ["Ga", 0.6667, 0.8333, 0.2305], ["Ga", 0.5, 0.0, 0.2305], ["Ga", 0.6667, 0.3333, 0.2305], ["Ga", 0.8333, 0.6667, 0.2305], ["Ga", 0.8333, 0.1667, 0.2305], ["N", 0.1667, 0.6667, 0.2447], ["N", 0.3333, 1.0, 0.2447], ["N", 0.1667, 0.1667, 0.2447], ["N", 0.3333, 0.5, 0.2447], ["N", 0.5, 0.8333, 0.2447], ["N", 0.5, 0.3333, 0.2447], ["N", 0.6667, 0.6667, 0.2447], ["N", 0.8333, 1.0, 0.2447], ["N", 0.6667, 0.1667, 0.2447], ["N", 0.8333, 0.5, 0.2447], ["N", 0.0, 0.8333, 0.2447], ["N", 1.0, 0.3333, 0.2447], ["H", 0.3333, 1.0, 0.2674], ["H", 0.1667, 0.1667, 0.2674], ["H", 0.3333, 0.5, 0.2674], ["H", 0.5, 0.8333, 0.2674], ["H", 0.6667, 0.6667, 0.2674], ["H", 0.6667, 0.1667, 0.2674], ["H", 0.8333, 0.5, 0.2674], ["H", 0.0, 0.8333, 0.2674], ["H", 1.0, 0.3333, 0.2674], ["O", 0.5662, 0.3189, 0.7206], ["O", 0.7198, 0.4156, 0.9037], ["Pr", 0.3867, 0.7302, 0.7953], ["Ta", 0.3406, 0.8435, 0.6851], ["O", 0.8696, 0.1285, 0.7859], ["Ta", 0.2826, 0.2342, 0.8627], ["O", 0.071, 0.1938, 0.9245], ["O", 0.3295, 0.4498, 0.8964], ["O", 0.18, 0.7958, 0.9612], ["O", 0.5065, 0.1155, 0.8721], ["O", 0.5886, 0.9145, 0.8548], ["O", 0.6652, 0.5928, 0.8132], ["O", 0.5554, 0.0236, 0.9586], ["O", 0.7826, 0.1147, 0.725], ["Ta", 0.6607, 0.4847, 0.69], ["O", 0.9736, 0.4732, 0.959], ["O", 0.5107, 0.4998, 0.667], ["O", 0.4769, 0.0019, 0.66], ["O", 0.4949, 0.7585, 0.7498], ["O", 0.6906, 0.3468, 0.9588], ["Ta", 0.9388, 0.2597, 0.7499], ["Pr", 0.6672, 0.3095, 0.8399], ["O", 0.3114, 0.1965, 0.9028], ["Ta", 0.1412, 0.5138, 0.6877], ["Ta", 0.2201, 0.7497, 0.9247], ["O", 0.1703, 0.5369, 0.8149], ["O", 0.8876, 0.1992, 0.9622], ["O", 0.6507, 0.1286, 0.8132], ["Pr", 0.1658, 0.4902, 0.8665], ["O", 0.4379, 0.4977, 0.7771], ["Ta", 0.5937, 0.899, 0.9333], ["O", 0.838, 0.1511, 0.8561], ["O", 0.4813, 0.3608, 0.8526], ["O", 0.0114, 0.6428, 0.9127], ["O", 0.0037, 0.5174, 0.6625], ["Ta", 0.0874, 0.8242, 0.7732], ["Ta", 0.4947, 0.3761, 0.7555], ["O", 0.1114, 0.2435, 0.8657], ["O", 0.5495, 0.3396, 0.7917], ["O", 0.1828, 0.9168, 0.9129], ["Ta", 0.3782, 0.5526, 0.9313], ["O", 0.1508, 0.3626, 0.6642], ["Pr", 0.0614, 0.8239, 0.8657], ["Pr", 0.9909, 0.756, 0.6917], ["O", 0.0108, 0.1111, 0.7174], ["O", 0.7538, 0.0188, 0.9105], ["Ta", 0.8496, 0.0128, 0.695], ["O", 0.3962, 0.9687, 0.7156], ["Ta", 0.8027, 0.7885, 0.8159], ["O", 0.8181, 0.5578, 0.7135], ["O", 0.9766, 0.6874, 0.8083], ["O", 0.1898, 0.5551, 0.9201], ["Ta", 0.8407, 0.5128, 0.9348], ["Ta", 0.1478, 0.057, 0.9293], ["Ta", 0.5112, 0.6857, 0.7158], ["O", 0.2395, 0.7471, 0.8774], ["Ta", 0.4331, 0.9215, 0.8644], ["O", 0.9997, 0.9889, 0.8936], ["Pr", 0.2481, 0.2678, 0.6994], ["O", 0.8428, 0.7507, 0.8535], ["O", 0.6767, 0.8511, 0.9624], ["O", 0.0257, 0.9796, 0.9607], ["O", 0.2136, 0.0594, 0.8483], ["O", 0.6635, 0.8447, 0.8065], ["O", 0.9076, 0.3928, 0.7722], ["O", 0.3681, 0.7104, 0.9569], ["O", 0.5022, 0.8137, 0.6893], ["O", 0.3211, 0.536, 0.709], ["O", 0.1934, 0.8505, 0.661], ["Pr", 0.1044, 0.1269, 0.7922], ["O", 0.1795, 0.6888, 0.7066], ["O", 0.4221, 0.8993, 0.9121], ["O", 0.9067, 0.9894, 0.8296], ["O", 0.8188, 0.6384, 0.958], ["O", 0.9269, 0.8566, 0.7828], ["O", 0.662, 0.3401, 0.665], ["O", 0.1556, 0.692, 0.7734], ["O", 0.3176, 0.2379, 0.7498], ["O", 0.3496, 0.8758, 0.8276], ["O", 0.0106, 0.3848, 0.7158], ["O", 0.5189, 0.7193, 0.9133], ["Ta", 0.4666, 0.4743, 0.8183], ["Ta", 0.0106, 0.5339, 0.8011], ["O", 0.0733, 0.8658, 0.7347], ["O", 0.2142, 0.9889, 0.7883], ["O", 0.3089, 0.1768, 0.6644], ["O", 0.2892, 0.6581, 0.6597], ["Ta", 0.0282, 0.3395, 0.9405], ["Pr", 0.5172, 0.1945, 0.9239], ["Pr", 0.6117, 0.1475, 0.6991], ["O", 0.5667, 0.5409, 0.7243], ["O", 0.4801, 0.504, 0.9572], ["O", 0.2015, 0.4034, 0.9617], ["O", 0.4154, 0.593, 0.835], ["Ta", 0.9346, 0.1201, 0.8886], ["O", 0.9492, 0.9682, 0.6648], ["O", 0.9588, 0.3156, 0.9011], ["O", 0.3112, 0.1407, 0.9571], ["Ta", 0.7522, 0.0396, 0.821], ["O", 0.7312, 0.8282, 0.7072], ["O", 0.7944, 0.1065, 0.6651], ["O", 0.1121, 0.301, 0.7612], ["O", 0.9181, 0.4516, 0.8368], ["O", 0.2762, 0.3078, 0.8209], ["O", 0.7887, 0.6318, 0.6615]]}, "structure_after_r2scan": {"lattice_angstrom": [[9.567, 5.524, 0.0], [-9.567, 5.524, 0.0], [0.0, 0.0, 45.063]], "sites_fractional": [["Ga", 0.9973, 0.5019, 0.6223], ["Ga", 0.1698, 0.8357, 0.6214], ["Ga", 0.9954, 0.9967, 0.6251], ["Ga", 0.1633, 0.3354, 0.6244], ["Ga", 0.3278, 0.6641, 0.6211], ["Ga", 0.3282, 0.167, 0.6261], ["Ga", 0.4966, 0.4959, 0.6262], ["Ga", 0.6632, 0.8322, 0.6155], ["Ga", 0.4962, 0.0032, 0.6203], ["Ga", 0.6642, 0.3339, 0.6235], ["Ga", 0.8272, 0.663, 0.6221], ["Ga", 0.8278, 0.161, 0.625], ["N", 0.1634, 0.6668, 0.6068], ["N", 0.331, 0.0051, 0.6074], ["N", 0.1587, 0.1655, 0.6101], ["N", 0.3332, 0.4985, 0.6092], ["N", 0.4966, 0.8333, 0.6078], ["N", 0.4971, 0.3322, 0.6094], ["N", 0.6605, 0.6637, 0.6084], ["N", 0.8316, 0.9991, 0.6084], ["N", 0.6678, 0.1687, 0.609], ["N", 0.8299, 0.4986, 0.6081], ["N", 0.997, 0.8319, 0.6097], ["N", 0.9932, 0.3298, 0.6099], ["Ga", 0.1657, 0.6667, 0.5644], ["Ga", 0.3325, 0.0017, 0.5649], ["Ga", 0.1661, 0.1668, 0.5664], ["Ga", 0.3337, 0.4989, 0.5658], ["Ga", 0.498, 0.8332, 0.564], ["Ga", 0.4991, 0.3326, 0.5662], ["Ga", 0.6652, 0.6639, 0.5646], ["Ga", 0.8356, 0.0022, 0.5647], ["Ga", 0.668, 0.1682, 0.5655], ["Ga", 0.8329, 0.4992, 0.5651], ["Ga", 0.9999, 0.8336, 0.5658], ["Ga", 0.9994, 0.3327, 0.566], ["N", 0.0, 0.5, 0.5508], ["N", 0.1667, 0.8333, 0.5508], ["N", 0.0, 0.0, 0.5508], ["N", 0.1667, 0.3333, 0.5508], ["N", 0.3333, 0.6667, 0.5508], ["N", 0.3333, 0.1667, 0.5508], ["N", 0.5, 0.5, 0.5508], ["N", 0.6667, 0.8333, 0.5508], ["N", 0.5, 0.0, 0.5508], ["N", 0.6667, 0.3333, 0.5508], ["N", 0.8333, 0.6667, 0.5508], ["N", 0.8333, 0.1667, 0.5508], ["Ga", 0.0, 0.5, 0.5074], ["Ga", 0.1667, 0.8333, 0.5074], ["Ga", 0.0, 0.0, 0.5074], ["Ga", 0.1667, 0.3333, 0.5074], ["Ga", 0.3333, 0.6667, 0.5074], ["Ga", 0.3333, 0.1667, 0.5074], ["Ga", 0.5, 0.5, 0.5074], ["Ga", 0.6667, 0.8333, 0.5074], ["Ga", 0.5, 0.0, 0.5074], ["Ga", 0.6667, 0.3333, 0.5074], ["Ga", 0.8333, 0.6667, 0.5074], ["Ga", 0.8333, 0.1667, 0.5074], ["N", 0.1667, 0.6667, 0.4932], ["N", 0.3333, 1.0, 0.4932], ["N", 0.1667, 0.1667, 0.4932], ["N", 0.3333, 0.5, 0.4932], ["N", 0.5, 0.8333, 0.4932], ["N", 0.5, 0.3333, 0.4932], ["N", 0.6667, 0.6667, 0.4932], ["N", 0.8333, 1.0, 0.4932], ["N", 0.6667, 0.1667, 0.4932], ["N", 0.8333, 0.5, 0.4932], ["N", 0.0, 0.8333, 0.4932], ["N", 1.0, 0.3333, 0.4932], ["Ga", 0.1667, 0.6667, 0.4497], ["Ga", 0.3333, 1.0, 0.4497], ["Ga", 0.1667, 0.1667, 0.4497], ["Ga", 0.3333, 0.5, 0.4497], ["Ga", 0.5, 0.8333, 0.4497], ["Ga", 0.5, 0.3333, 0.4497], ["Ga", 0.6667, 0.6667, 0.4497], ["Ga", 0.8333, 1.0, 0.4497], ["Ga", 0.6667, 0.1667, 0.4497], ["Ga", 0.8333, 0.5, 0.4497], ["Ga", 0.0, 0.8333, 0.4497], ["Ga", 1.0, 0.3333, 0.4497], ["N", 0.0, 0.5, 0.4355], ["N", 0.1667, 0.8333, 0.4355], ["N", 0.0, 0.0, 0.4355], ["N", 0.1667, 0.3333, 0.4355], ["N", 0.3333, 0.6667, 0.4355], ["N", 0.3333, 0.1667, 0.4355], ["N", 0.5, 0.5, 0.4355], ["N", 0.6667, 0.8333, 0.4355], ["N", 0.5, 0.0, 0.4355], ["N", 0.6667, 0.3333, 0.4355], ["N", 0.8333, 0.6667, 0.4355], ["N", 0.8333, 0.1667, 0.4355], ["Ga", 0.0, 0.5, 0.3921], ["Ga", 0.1667, 0.8333, 0.3921], ["Ga", 0.0, 0.0, 0.3921], ["Ga", 0.1667, 0.3333, 0.3921], ["Ga", 0.3333, 0.6667, 0.3921], ["Ga", 0.3333, 0.1667, 0.3921], ["Ga", 0.5, 0.5, 0.3921], ["Ga", 0.6667, 0.8333, 0.3921], ["Ga", 0.5, 0.0, 0.3921], ["Ga", 0.6667, 0.3333, 0.3921], ["Ga", 0.8333, 0.6667, 0.3921], ["Ga", 0.8333, 0.1667, 0.3921], ["N", 0.1667, 0.6667, 0.3779], ["N", 0.3333, 1.0, 0.3779], ["N", 0.1667, 0.1667, 0.3779], ["N", 0.3333, 0.5, 0.3779], ["N", 0.5, 0.8333, 0.3779], ["N", 0.5, 0.3333, 0.3779], ["N", 0.6667, 0.6667, 0.3779], ["N", 0.8333, 1.0, 0.3779], ["N", 0.6667, 0.1667, 0.3779], ["N", 0.8333, 0.5, 0.3779], ["N", 0.0, 0.8333, 0.3779], ["N", 1.0, 0.3333, 0.3779], ["H", 0.3333, 1.0, 0.3553], ["H", 0.1667, 0.1667, 0.3553], ["H", 0.3333, 0.5, 0.3553], ["H", 0.5, 0.8333, 0.3553], ["H", 0.6667, 0.6667, 0.3553], ["H", 0.6667, 0.1667, 0.3553], ["H", 0.8333, 0.5, 0.3553], ["H", 0.0, 0.8333, 0.3553], ["H", 1.0, 0.3333, 0.3553], ["Ga", 0.9983, 0.4965, 0.0011], ["Ga", 0.1678, 0.8298, 0.0003], ["Ga", 0.0025, 0.9981, 0.9997], ["Ga", 0.1752, 0.3408, 0.0016], ["Ga", 0.3368, 0.6715, 0.9983], ["Ga", 0.3305, 0.1622, 0.9975], ["Ga", 0.5001, 0.4999, 0.9978], ["Ga", 0.6691, 0.8327, 0.0018], ["Ga", 0.5087, 0.0018, 0.9984], ["Ga", 0.67, 0.3336, 1.0], ["Ga", 0.8335, 0.6646, 0.9987], ["Ga", 0.8373, 0.1661, 0.0018], ["N", 0.1674, 0.6621, 0.0141], ["N", 0.3375, 0.999, 0.0126], ["N", 0.1689, 0.1686, 0.0134], ["N", 0.3404, 0.5074, 0.0144], ["N", 0.502, 0.8349, 0.0143], ["N", 0.4987, 0.3313, 0.0122], ["N", 0.6676, 0.6637, 0.0134], ["N", 0.8377, 0.999, 0.0147], ["N", 0.6708, 0.168, 0.0144], ["N", 0.8347, 0.5005, 0.0146], ["N", 0.0007, 0.83, 0.0138], ["N", 0.0047, 0.3345, 0.0152], ["Ga", 0.1671, 0.6657, 0.0574], ["Ga", 0.3345, 0.0003, 0.0567], ["Ga", 0.1672, 0.1669, 0.0571], ["Ga", 0.335, 0.502, 0.0574], ["Ga", 0.4996, 0.8336, 0.0574], ["Ga", 0.4993, 0.3331, 0.0564], ["Ga", 0.6666, 0.6655, 0.0571], ["Ga", 0.8343, 0.9999, 0.0578], ["Ga", 0.6667, 0.1667, 0.0576], ["Ga", 0.8335, 0.5004, 0.0576], ["Ga", 0.9996, 0.8323, 0.0572], ["Ga", 0.0009, 0.3339, 0.0581], ["N", 0.0, 0.5, 0.0718], ["N", 0.1667, 0.8333, 0.0718], ["N", 0.0, 0.0, 0.0718], ["N", 0.1667, 0.3333, 0.0718], ["N", 0.3333, 0.6667, 0.0718], ["N", 0.3333, 0.1667, 0.0718], ["N", 0.5, 0.5, 0.0718], ["N", 0.6667, 0.8333, 0.0718], ["N", 0.5, 0.0, 0.0718], ["N", 0.6667, 0.3333, 0.0718], ["N", 0.8333, 0.6667, 0.0718], ["N", 0.8333, 0.1667, 0.0718], ["Ga", 0.0, 0.5, 0.1153], ["Ga", 0.1667, 0.8333, 0.1153], ["Ga", 0.0, 0.0, 0.1153], ["Ga", 0.1667, 0.3333, 0.1153], ["Ga", 0.3333, 0.6667, 0.1153], ["Ga", 0.3333, 0.1667, 0.1153], ["Ga", 0.5, 0.5, 0.1153], ["Ga", 0.6667, 0.8333, 0.1153], ["Ga", 0.5, 0.0, 0.1153], ["Ga", 0.6667, 0.3333, 0.1153], ["Ga", 0.8333, 0.6667, 0.1153], ["Ga", 0.8333, 0.1667, 0.1153], ["N", 0.1667, 0.6667, 0.1295], ["N", 0.3333, 1.0, 0.1295], ["N", 0.1667, 0.1667, 0.1295], ["N", 0.3333, 0.5, 0.1295], ["N", 0.5, 0.8333, 0.1295], ["N", 0.5, 0.3333, 0.1295], ["N", 0.6667, 0.6667, 0.1295], ["N", 0.8333, 1.0, 0.1295], ["N", 0.6667, 0.1667, 0.1295], ["N", 0.8333, 0.5, 0.1295], ["N", 0.0, 0.8333, 0.1295], ["N", 1.0, 0.3333, 0.1295], ["Ga", 0.1667, 0.6667, 0.1729], ["Ga", 0.3333, 1.0, 0.1729], ["Ga", 0.1667, 0.1667, 0.1729], ["Ga", 0.3333, 0.5, 0.1729], ["Ga", 0.5, 0.8333, 0.1729], ["Ga", 0.5, 0.3333, 0.1729], ["Ga", 0.6667, 0.6667, 0.1729], ["Ga", 0.8333, 1.0, 0.1729], ["Ga", 0.6667, 0.1667, 0.1729], ["Ga", 0.8333, 0.5, 0.1729], ["Ga", 0.0, 0.8333, 0.1729], ["Ga", 1.0, 0.3333, 0.1729], ["N", 0.0, 0.5, 0.1871], ["N", 0.1667, 0.8333, 0.1871], ["N", 0.0, 0.0, 0.1871], ["N", 0.1667, 0.3333, 0.1871], ["N", 0.3333, 0.6667, 0.1871], ["N", 0.3333, 0.1667, 0.1871], ["N", 0.5, 0.5, 0.1871], ["N", 0.6667, 0.8333, 0.1871], ["N", 0.5, 0.0, 0.1871], ["N", 0.6667, 0.3333, 0.1871], ["N", 0.8333, 0.6667, 0.1871], ["N", 0.8333, 0.1667, 0.1871], ["Ga", 0.0, 0.5, 0.2305], ["Ga", 0.1667, 0.8333, 0.2305], ["Ga", 0.0, 0.0, 0.2305], ["Ga", 0.1667, 0.3333, 0.2305], ["Ga", 0.3333, 0.6667, 0.2305], ["Ga", 0.3333, 0.1667, 0.2305], ["Ga", 0.5, 0.5, 0.2305], ["Ga", 0.6667, 0.8333, 0.2305], ["Ga", 0.5, 0.0, 0.2305], ["Ga", 0.6667, 0.3333, 0.2305], ["Ga", 0.8333, 0.6667, 0.2305], ["Ga", 0.8333, 0.1667, 0.2305], ["N", 0.1667, 0.6667, 0.2447], ["N", 0.3333, 1.0, 0.2447], ["N", 0.1667, 0.1667, 0.2447], ["N", 0.3333, 0.5, 0.2447], ["N", 0.5, 0.8333, 0.2447], ["N", 0.5, 0.3333, 0.2447], ["N", 0.6667, 0.6667, 0.2447], ["N", 0.8333, 1.0, 0.2447], ["N", 0.6667, 0.1667, 0.2447], ["N", 0.8333, 0.5, 0.2447], ["N", 0.0, 0.8333, 0.2447], ["N", 1.0, 0.3333, 0.2447], ["H", 0.3333, 1.0, 0.2674], ["H", 0.1667, 0.1667, 0.2674], ["H", 0.3333, 0.5, 0.2674], ["H", 0.5, 0.8333, 0.2674], ["H", 0.6667, 0.6667, 0.2674], ["H", 0.6667, 0.1667, 0.2674], ["H", 0.8333, 0.5, 0.2674], ["H", 0.0, 0.8333, 0.2674], ["H", 1.0, 0.3333, 0.2674], ["O", 0.5869, 0.3236, 0.7206], ["O", 0.7128, 0.4051, 0.9036], ["Pr", 0.4145, 0.7736, 0.8026], ["Ta", 0.3451, 0.8557, 0.6868], ["O", 0.9127, 0.1501, 0.789], ["Ta", 0.2941, 0.2723, 0.8643], ["O", 0.0602, 0.1851, 0.9217], ["O", 0.3245, 0.4411, 0.8943], ["O", 0.1714, 0.7908, 0.961], ["O", 0.5132, 0.1186, 0.8743], ["O", 0.55, 0.8967, 0.8495], ["O", 0.6943, 0.6193, 0.8091], ["O", 0.5541, 0.0185, 0.9579], ["O", 0.7957, 0.1232, 0.7261], ["Ta", 0.6702, 0.4881, 0.6901], ["O", 0.9642, 0.4587, 0.9592], ["O", 0.5161, 0.4952, 0.6667], ["O", 0.4854, 0.0013, 0.6602], ["O", 0.498, 0.7509, 0.7558], ["O", 0.6828, 0.3405, 0.9593], ["Ta", 0.9683, 0.2668, 0.7485], ["Pr", 0.6749, 0.3045, 0.8423], ["O", 0.3101, 0.1951, 0.902], ["Ta", 0.1556, 0.5261, 0.6876], ["Ta", 0.2095, 0.7388, 0.9249], ["O", 0.1975, 0.5669, 0.8196], ["O", 0.877, 0.1816, 0.962], ["O", 0.6471, 0.1262, 0.809], ["Pr", 0.1183, 0.4818, 0.8683], ["O", 0.4539, 0.4921, 0.776], ["Ta", 0.5923, 0.8934, 0.932], ["O", 0.8198, 0.1742, 0.8549], ["O", 0.4954, 0.3754, 0.8525], ["O", 0.006, 0.6283, 0.9134], ["O", 0.015, 0.5232, 0.6626], ["Ta", 0.1061, 0.8368, 0.7765], ["Ta", 0.5177, 0.3773, 0.7563], ["O", 0.1003, 0.2531, 0.8648], ["O", 0.5709, 0.3478, 0.7939], ["O", 0.1848, 0.9139, 0.9117], ["Ta", 0.3689, 0.5436, 0.9303], ["O", 0.1648, 0.3741, 0.6646], ["Pr", 0.0908, 0.857, 0.8616], ["Pr", 0.9969, 0.7653, 0.6936], ["O", 0.0231, 0.1259, 0.7163], ["O", 0.7457, 0.0066, 0.9073], ["Ta", 0.8562, 0.0185, 0.6957], ["O", 0.3963, 0.9894, 0.7153], ["Ta", 0.813, 0.8044, 0.8209], ["O", 0.8274, 0.5629, 0.7135], ["O", 0.9952, 0.6923, 0.8085], ["O", 0.183, 0.5431, 0.92], ["Ta", 0.834, 0.5021, 0.9348], ["Ta", 0.1432, 0.0541, 0.927], ["Ta", 0.5196, 0.6935, 0.7203], ["O", 0.2268, 0.7393, 0.8788], ["Ta", 0.4191, 0.9219, 0.8672], ["O", 0.0086, 0.9882, 0.8924], ["Pr", 0.2674, 0.29, 0.7012], ["O", 0.8564, 0.7493, 0.8554], ["O", 0.6739, 0.8461, 0.9615], ["O", 0.0287, 0.9826, 0.9599], ["O", 0.216, 0.0991, 0.8459], ["O", 0.6895, 0.8749, 0.8054], ["O", 0.9471, 0.4037, 0.7717], ["O", 0.3571, 0.6981, 0.9566], ["O", 0.503, 0.8269, 0.6971], ["O", 0.3316, 0.5458, 0.7099], ["O", 0.1949, 0.8561, 0.6618], ["Pr", 0.161, 0.158, 0.7927], ["O", 0.1831, 0.6975, 0.7071], ["O", 0.4161, 0.8906, 0.9128], ["O", 0.8778, 0.9929, 0.8455], ["O", 0.8169, 0.6316, 0.9579], ["O", 0.9754, 0.9015, 0.7972], ["O", 0.6712, 0.3409, 0.665], ["O", 0.1823, 0.7117, 0.7748], ["O", 0.3402, 0.239, 0.7501], ["O", 0.3117, 0.8924, 0.8334], ["O", 0.0291, 0.3924, 0.7156], ["O", 0.5105, 0.7107, 0.9129], ["Ta", 0.4936, 0.4923, 0.8171], ["Ta", 0.0391, 0.5473, 0.8008], ["O", 0.0401, 0.8493, 0.7404], ["O", 0.2487, 0.0083, 0.7847], ["O", 0.3083, 0.1811, 0.6652], ["O", 0.3067, 0.6734, 0.6607], ["Ta", 0.0161, 0.3202, 0.9396], ["Pr", 0.5107, 0.1872, 0.9248], ["Pr", 0.6233, 0.1506, 0.6992], ["O", 0.5714, 0.5388, 0.7239], ["O", 0.473, 0.5016, 0.957], ["O", 0.1932, 0.3895, 0.9608], ["O", 0.4681, 0.6296, 0.8313], ["Ta", 0.925, 0.1095, 0.8826], ["O", 0.9484, 0.9647, 0.6655], ["O", 0.939, 0.3067, 0.9016], ["O", 0.3127, 0.1404, 0.9565], ["Ta", 0.7705, 0.0667, 0.8182], ["O", 0.7362, 0.836, 0.7097], ["O", 0.7974, 0.1083, 0.6657], ["O", 0.1435, 0.3071, 0.7582], ["O", 0.9295, 0.4543, 0.8352], ["O", 0.2911, 0.3502, 0.8237], ["O", 0.7985, 0.6402, 0.6622]]}, "definitions": "The barrier for holes is the channel's valence edge less the insulator's, and that for electrons is the insulator's conduction edge less the channel's. By our own rule, the glass's valence edge passes over one filled level for every 20 anions, which in oxides usually puts it 0.2 to 0.7 eV under the highest, and with nitrogen can put it further. Its conduction edge passes over up to as many empty levels that are spread over fewer than ten atoms.", "run_times": ["r²SCAN and HSE06 on the channel's crystal in our DFT code (4 atoms): 11 s on 16 vCPUs (Intel Xeon).", "melt, quench and vibrations of the glass with PET-MAD, 6 runs (96 atoms): 1,158 to 1,336 s each on 4 vCPUs (Intel Xeon).", "r²SCAN relaxation of the glass in our DFT code, 6 runs (96 atoms): 269 to 815 s each on 16 vCPUs (Intel Xeon).", "levels of the glass in our DFT code, once with HSE06 and twice with dielectric-dependent PBE0, 6 runs (96 atoms): 263 to 403 s each on 16 vCPUs (Intel Xeon).", "melt and quench of the insulator on the channel with PET-MAD, 10 runs (273 atoms): 866 to 1,313 s each on 16 vCPUs (AMD EPYC, Intel Xeon).", "r²SCAN relaxation of the stack in our DFT code, 10 runs (363 atoms): 395 to 1,153 s each on 16 vCPUs (Intel Xeon)."]}